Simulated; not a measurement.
{"formula": "Co3O4", "space_group": "Fd-3m", "property": "the electronic and static permittivities, Born charges and optical vibrations at Γ", "method": {"name": "the dielectric response, starting from the crystal as relaxed in r²SCAN+D3", "program": "our DFT code", "run_in": "r²SCAN+D3, with HSE06's ε∞", "as_run": ["Our DFT code calculated the vibrations at Γ and the Born charges in r²SCAN+D3, from the forces and the Berry phases with atoms moved, for the relaxed crystal, in its magnetic order and averaged over that order's domains. Perturbation theory here doesn't take that functional with spin, so the electronic permittivity is HSE06's, on the same structure. In our tests HSE06's electronic permittivity was 5% below the measured one in MnO, and 7 to 25% below PBEsol+U's in four oxides."], "by_quantity": ["birefringence: HSE06, on the structure from r²SCAN+D3, of the electrons alone, at long wavelengths; in size", "electronic permittivity: HSE06, on the structure from r²SCAN+D3", "refractive index: HSE06, on the structure from r²SCAN+D3, of the electrons alone, at long wavelengths"], "in_general": "Perturbation theory gives the electronic permittivity and, except in most magnets, the Born charges. Where it can't take the ground state's functional, another stands in. Harmonic vibrations give the ions' part. Against measurements, r²SCAN's electronic permittivity was typically 5% off (HSE06's 2%), at worst 31% high or 66% low, and the top frequency 3%. Across 120 crystals, r²SCAN's static permittivity was typically 4% off below 20, and 21% above. Our DFT code gives the electrons' response and force constants. A repeat uses VASP. Our own scripts take slopes where runs give only forces or Berry phases, impose symmetry and sum rules, find the modes, and apply Gonze and Lee's formulas."}, "notes": ["Our DFT code calculated the vibrations at Γ and the Born charges in r²SCAN+D3, from the forces and the Berry phases with atoms moved, for the relaxed crystal, in its magnetic order and averaged over that order's domains. Perturbation theory here doesn't take that functional with spin, so the electronic permittivity is HSE06's, on the same structure. In our tests HSE06's electronic permittivity was 5% below the measured one in MnO, and 7 to 25% below PBEsol+U's in four oxides."], "caution": "Some of these results are doubtful; see the notes after them.", "structure": {"origin_choice": 2, "cell": {"a": 8.024}, "sites": [["Co", "8a", 0.125, 0.125, 0.125], ["Co", "16d", 0.5, 0.5, 0.5], ["O", "32e", 0.2632, 0.2632, 0.2632]], "relaxed_in": "r²SCAN+D3", "starting_structure": "a measured one from the Crystallography Open Database"}, "values": {"electronic_permittivity": "5.94 (in HSE06, on the structure from r²SCAN+D3)", "static_permittivity": 9.3, "refractive_index": "2.437 (in HSE06, on the structure from r²SCAN+D3)", "birefringence": "0 (in HSE06, on the structure from r²SCAN+D3)", "lowest_optical_vibration_at_Γ_in_cm⁻¹": "199 (in r²SCAN+D3)", "highest_vibration_at_Γ_without_the_longitudinal_shift_in_cm⁻¹": "694 (in r²SCAN+D3)", "highest_vibration_at_Γ_with_the_longitudinal_shift_in_cm⁻¹": 717}, "notes_on_the_results": {"notes": ["Electronic permittivity ε∞, with the ions held: 5.94. Well below the gap and above the vibrations, the mean gives a refractive index of 2.437.", "Born charges in e, as means over directions: Co1 +2.41, Co2 +2.53 (principal values +1.99, +1.99 and +3.62), O −1.87.", "Static permittivity, with the ions free and the cell held: 9.35. Of the 3.41 that the ions add to the mean, 2.16 comes from the vibration at 572 cm⁻¹ (kinetic energy 69% O and 31% Co), 0.77 from that at 225 cm⁻¹ (88% Co and 12% O) and 0.36 from that at 660 cm⁻¹ (87% O and 13% Co). The polar vibrations' mean frequency, weighted by what each adds and taken over inverse squares, is 383 cm⁻¹.", "Optical vibrations at Γ, without the longitudinal shift, in cm⁻¹: 199 (×3), 225* (×3), 241 (×3), 368 (×2), 398* (×3), 465 (×3), 482, 496 (×2), 531 (×3), 533 (×3), 536 (×2), 572* (×3), 625 (×3), 660* (×3), 684, 694. Those marked * are infrared-active. The lowest one's kinetic energy is 92% Co, and the highest one's 100% O. With the field that a long polar wave brings, the highest frequency in any direction is 717 cm⁻¹, and that vibration's kinetic energy is 76% O and 24% Co.", "For comparison, the crystal was relaxed again and calculated wholly in PBEsol, with a U of 3.32 eV on Co, without dispersion forces. Its volume there is 0.7% larger. That gives a mean electronic permittivity of 8.13 and a static one of 11.1, with the lowest vibration at 197 cm⁻¹."], "on_the_method": {"caveats": ["D3's coefficients change steeply with this crystal's size, which may have given it a false cell, energy, modulus or magnetic order."]}}, "run_times": {"this_calculation": ["Our DFT code, r²SCAN+D3 finite-difference Γ-point phonons with their ground state (28 atoms, 108 k-points, spin-polarised): 46 min on 16 vCPUs (Intel Xeon).", "Our DFT code, r²SCAN+D3 single point with Berry-phase polarisation, 12 runs (28 atoms, 7×7×7 k-mesh, spin-polarised): 4.2 to 23 min each on 16 vCPUs, summing to 2.1 h.", "Our DFT code, HSE06 single point (28 atoms, 32 k-points, spin-polarised): 5.3 min on 16 vCPUs (Intel Xeon).", "Our DFT code, HSE06 DFPT permittivity and Born charges with their ground state (28 atoms, 32 k-points, spin-polarised): 14 min on 32 vCPUs (AMD EPYC).", "Our DFT code, PBEsol+U single point, 2 runs (28 atoms, 32 k-points, spin-polarised): 37 to 39 s each on 4 vCPUs (Intel Xeon).", "Our DFT code, PBEsol+U single point (28 atoms, 196 k-points, spin-polarised): 39 s on 16 vCPUs (Intel Xeon).", "Our DFT code, PBEsol+U search for the lowest filling of the orbitals (28 atoms, 16 k-points, spin-polarised, light settings): 89 s on 4 vCPUs (Intel Xeon).", "Our DFT code, PBEsol+U relaxation (28 atoms, 32 k-points, spin-polarised, 5 steps): 24 s on 16 vCPUs (AMD EPYC).", "Our DFT code, PBEsol+U single point with band energies, 3 runs (28 atoms, 196 k-points, spin-polarised): from 20 s (bands at 35 k-points) to 33 s (bands at 19 k-points) on 16 vCPUs, summing to 84 s.", "Our DFT code, PBEsol+U DFPT Γ-point phonons, permittivity and Born charges with their ground state (28 atoms, 64 k-points, 128-point k-mesh for the field's response in a reduced basis, spin-polarised): 1.7 h on 16 vCPUs (Intel Xeon).", "Together these used 82 vCPU-hours."]}}